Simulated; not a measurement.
{"formula": "CuWO4", "space_group": "P-1", "property": "phonon spectrum", "method": {"name": "harmonic phonons by finite displacements in r²SCAN", "program": "The DFT code for the forces and phonopy 4.13 for the interpolation, with our own scripts for the force constants and sums", "known_error": "In our tests of r²SCAN on magnetic insulators, mostly with a U, the highest optical frequency at Γ, without any longitudinal shift, was typically 1% from the measured one and at worst 35% (17 crystals), and the entropy, which lacks the spins' part, up to 22% too low (4)."}, "notes": ["The force constants are from frozen waves at 8 distinct wavevectors, on a superlattice that is at least 9 Å across.", "The LO–TO splitting is from Born charges and ε∞ found by perturbation theory with PBEsol+U, on the crystal as relaxed in PBEsol+U, with a U of 7 eV on Cu and 6.2 eV on W, so the longitudinal modes and the highest frequency are less sure than the rest.", "The optical frequencies at Γ are without the shift of the longitudinal modes.", "The sums over the modes are given whether or not the crystal survives to each temperature, and leave out anharmonicity, thermal expansion and the spins' part.", "An instability between the calculated wavevectors could be missed, as could a weak one to a uniform strain.", "The Debye temperature is that of a Debye spectrum with the same mean frequency, and can lie far from the usual one, which rests on the sound waves.", "The dispersion's lines are in the reciprocal axes of the conventional cell, and run from Γ up to the wave that doubles the primitive cell. A point with * is interpolated, which is least sure for the lowest branches, and can make a real mode imaginary. At ζ = 0 the longitudinal modes have their shift for that direction. On a superlattice under 10 Å across, a low mode with * can be off by half or more, as one was in our test of HfVGe. Here the interpolation may well make the lowest modes too soft.", "Wavevectors q are in the reciprocal axes of the conventional cell.", "The values leave out spin–orbit coupling.", "The remaining notes are on the crystal's structure and ground state.", "A crystal with this formula and space group has been made, but this one began from another, predicted structure, and needn't have the same arrangement of atoms.", "r²SCAN can choose the wrong magnetic order, or give one to a crystal that really has none."], "caution": "Some of these results are doubtful; see the notes after them.", "structure": {"cell": {"a": 4.912, "b": 5.89, "c": 6.534, "alpha": 74.04, "beta": 91.72, "gamma": 70.98}, "sites": [["Cu", "2i", 0.1516, 0.2895, 0.1913], ["W", "2i", 0.3284, 0.3462, 0.6414], ["O", "2i", 0.0522, 0.2828, 0.4793], ["O", "2i", 0.1513, 0.3783, 0.8838], ["O", "2i", 0.4145, 0.957, 0.2545], ["O", "2i", 0.4515, 0.4478, 0.3432]], "relaxed_in": "r²SCAN", "starting_structure": "a calculated one from the Alexandria database"}, "values": {"has_imaginary_modes": false, "highest_frequency_cm-1": 1028, "optical_frequencies_at_gamma_cm-1": [103, 111, 122, 124, 157, 176, 182, 200, 205, 246, 252, 272, 273, 288, 294, 316, 320, 356, 401, 433, 435, 463, 481, 485, 553, 618, 643, 659, 708, 789, 799, 959, 972], "highest_longitudinal_frequency_at_gamma_cm-1": 1028, "frequencies_at_zone_boundary_cm-1": {"q = (0, 0, 1/2)": [24, 69, 71, 87, 112, 124, 127, 164, 176, 202, 208, 209, 230, 236, 248, 274, 292, 298, 315, 317, 357, 418, 426, 432, 473, 481, 496, 555, 613, 660, 712, 765, 781, 809, 969, 971], "q = (0, 1/2, 0)": [31, 55, 92, 97, 114, 126, 141, 176, 184, 186, 197, 226, 229, 249, 250, 279, 285, 297, 308, 323, 357, 389, 437, 438, 485, 485, 489, 553, 619, 652, 654, 711, 802, 820, 969, 1008], "q = (1/2, 1/2, 0)": [44, 56, 80, 103, 106, 124, 134, 168, 180, 196, 209, 217, 235, 240, 256, 283, 301, 311, 315, 340, 348, 403, 433, 438, 464, 477, 494, 558, 637, 648, 710, 750, 782, 807, 964, 969], "q = (0, 1/2, 1/2)": [45, 74, 81, 97, 112, 137, 147, 174, 184, 193, 208, 221, 233, 234, 260, 262, 269, 285, 317, 322, 354, 413, 426, 439, 470, 493, 500, 553, 616, 656, 702, 707, 751, 852, 974, 987], "q = (1/2, 0, 0)": [51, 68, 99, 102, 130, 132, 143, 154, 187, 193, 201, 226, 235, 240, 252, 274, 285, 288, 322, 353, 370, 398, 431, 435, 460, 497, 502, 560, 629, 631, 704, 709, 761, 828, 966, 989], "q = (1/2, 0, 1/2)": [57, 82, 105, 108, 110, 137, 154, 166, 182, 190, 211, 224, 239, 244, 254, 260, 273, 292, 294, 351, 367, 415, 430, 437, 460, 481, 515, 560, 602, 649, 674, 721, 780, 841, 971, 978], "q = (1/2, 1/2, 1/2)": [60, 69, 92, 103, 118, 128, 146, 184, 185, 199, 200, 217, 235, 244, 259, 260, 267, 314, 319, 341, 342, 419, 423, 434, 463, 484, 497, 563, 608, 673, 676, 757, 796, 804, 964, 972]}, "dispersion_cm-1": {"(ζ, 0, 0)": {"ζ = 0": [0, 0, 0, 103, 111, 122, 124, 157, 177, 182, 200, 205, 246, 262, 273, 288, 294, 307, 320, 337, 360, 401, 435, 452, 463, 485, 521, 553, 636, 659, 670, 708, 789, 815, 972, 996], "ζ = 1/4*": [36, 46, 91, 105, 110, 119, 126, 159, 184, 189, 197, 209, 243, 256, 269, 281, 290, 295, 316, 350, 360, 403, 433, 448, 458, 491, 509, 558, 632, 641, 689, 710, 775, 823, 968, 995], "ζ = 1/2": [51, 68, 99, 102, 130, 132, 143, 154, 187, 193, 201, 226, 235, 240, 252, 274, 285, 288, 322, 353, 370, 398, 431, 435, 460, 497, 502, 560, 629, 631, 704, 709, 761, 828, 966, 989]}, "(0, ζ, 0)": {"ζ = 0": [0, 0, 0, 103, 111, 124, 124, 157, 176, 182, 200, 207, 246, 256, 273, 273, 289, 294, 320, 325, 367, 401, 434, 435, 473, 481, 485, 553, 629, 653, 659, 708, 789, 821, 972, 1025], "ζ = 1/4*": [19, 36, 85, 98, 108, 113, 132, 164, 174, 183, 199, 219, 237, 255, 267, 280, 287, 295, 307, 325, 363, 396, 434, 437, 479, 484, 486, 553, 624, 652, 657, 710, 794, 822, 971, 1017], "ζ = 1/2": [31, 55, 92, 97, 114, 126, 141, 176, 184, 186, 197, 226, 229, 249, 250, 279, 285, 297, 308, 323, 357, 389, 437, 438, 485, 485, 489, 553, 619, 652, 654, 711, 802, 820, 969, 1008]}, "(0, 0, ζ)": {"ζ = 0": [0, 0, 0, 103, 111, 123, 124, 157, 177, 182, 200, 207, 246, 253, 272, 273, 288, 294, 320, 322, 358, 401, 435, 436, 474, 485, 486, 553, 621, 659, 708, 772, 789, 802, 970, 972], "ζ = 1/4*": [17, 38, 65, 98, 105, 119, 126, 168, 177, 180, 201, 216, 238, 249, 259, 273, 283, 301, 318, 320, 357, 407, 432, 436, 474, 479, 494, 554, 617, 660, 710, 768, 785, 806, 970, 972], "ζ = 1/2": [24, 69, 71, 87, 112, 124, 127, 164, 176, 202, 208, 209, 230, 236, 248, 274, 292, 298, 315, 317, 357, 418, 426, 432, 473, 481, 496, 555, 613, 660, 712, 765, 781, 809, 969, 971]}}, "density_of_states": {"bin_width_cm-1": 100, "percent_of_modes": [9, 19, 21, 10, 15, 4, 7, 6, 3, 5, 0]}, "mean_frequency_cm-1": 382, "mean_frequency_by_element_cm-1": {"Cu": 212, "W": 197, "O": 471}, "debye_temperature_of_the_mean_frequency_K": 733, "widest_gap_cm-1": 107, "branch_groups": [{"branches": 21, "range_cm-1": [0, 371], "kinetic_energy_percent": {"O": 48, "Cu": 26, "W": 26}}, {"branches": 6, "range_cm-1": [389, 523], "kinetic_energy_percent": {"O": 89}}, {"branches": 1, "range_cm-1": [553, 563], "kinetic_energy_percent": {"O": 98}}, {"branches": 6, "range_cm-1": [602, 852], "kinetic_energy_percent": {"O": 95}}, {"branches": 2, "range_cm-1": [959, 1028], "kinetic_energy_percent": {"O": 95}}], "zero_point_energy_meV_per_atom": 71.1, "vibrational_free_energy_meV_per_atom": {"50 K": 71, "100 K": 69, "200 K": 59, "298 K": 42, "600 K": -46, "1000 K": -217}, "vibrational_entropy_J_per_K_mol_atoms": {"50 K": 1.8, "100 K": 5.6, "200 K": 13.5, "298 K": 20.2, "600 K": 34.8, "1000 K": 46.8}, "isochoric_heat_capacity_J_per_K_mol_atoms": {"50 K": 3.3, "100 K": 8.1, "200 K": 14.8, "298 K": 18.5, "600 K": 22.7, "1000 K": 24.1}, "isochoric_specific_heat_at_298_K_J_per_g_K": 0.356, "mean_on_site_force_constant_N_per_m": {"Cu": 218, "W": 768, "O": 268}, "rms_displacement_along_one_axis_at_298_K_Å": null, "rms_displacement_along_one_axis_at_0_K_Å": null, "rms_displacement_by_axis_at_298_K_Å": null}, "ground_state": {"method": "r²SCAN", "program": "dft", "energy_above_hull_meV_per_atom": 45, "magnetic_order": "antiferromagnetic"}, "notes_on_the_results": {"notes": ["No mode is imaginary at the wavevectors that were calculated. Between them the interpolation dips to 27i cm⁻¹ in a few modes, which is probably its own error. Calculated directly at q = (1/5, 1/5, 0), where it gave 21i, the lowest mode is 23 cm⁻¹.", "The zone's boundary is listed only where a wave doubles the cell. The softest mode there has 68% of its kinetic energy on W and 22% on O.", "The displacements are unsettled and may be far off, and the sums at 50 to 200 K are less sure than the rest, since they rest on the longest waves, which the interpolation makes too soft.", "The forces are those of its calculated antiferromagnetic order at 0 K.", "The remaining notes are on the crystal's structure and ground state.", "Another structure of this formula, a measured one (COD 2101692) in space group P-1 too but with its atoms arranged differently, lies 40 meV per atom below the crystal.", "Without a U, the gap in r²SCAN of a compound with moments on an open d shell can be several times too narrow."]}, "run_times": {"this_property": ["r²SCAN single point, 182 runs (spin-polarised): from 15 s (24 atoms, 96 k-points) to 4.2 min (120 atoms, 16 k-points) on 16 vCPUs, summing to 3.5 h.", "PBEsol+U single point, 4 runs (24 atoms, spin-polarised): from 9 s (18 k-points, light settings) to 32 s (30 k-points) on 4 vCPUs, summing to 77 s.", "PBEsol+U single point (24 atoms, 140 k-points, spin-polarised): 36 s on 16 vCPUs (AMD EPYC).", "PBEsol+U search for the lowest filling of the orbitals, 2 runs (24 atoms, 9 k-points, spin-polarised, light settings): 10 to 34 s each on 4 vCPUs.", "PBEsol+U relaxation (24 atoms, 30 k-points, spin-polarised, 8 steps): 14 s on 16 vCPUs (AMD EPYC).", "PBEsol+U single point with band energies, 3 runs (24 atoms, 140 k-points, spin-polarised): from 23 s (bands at 15 k-points) to 34 s (bands at 128 k-points) on 16 vCPUs (AMD EPYC), summing to 90 s.", "PBEsol+U DFPT permittivity and Born charges with their ground state (24 atoms, 50 k-points, further k-points of its own for the field's response, spin-polarised): 3.2 min on 16 vCPUs (Intel Xeon).", "phonopy, phonon spectrum and thermal properties from given force constants (12 atoms): 19 s on 4 vCPUs (Intel Xeon).", "phonopy, phonon density of states from given force constants (12 atoms): 6 s on 4 vCPUs (Intel Xeon).", "phonopy, phonon dispersion from given force constants (12 atoms): 2 s on 4 vCPUs (Intel Xeon).", "Together these used 58 vCPU-hours."]}}